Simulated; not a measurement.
{"formula": "NaVCl4", "space_group": "C2/c", "property": "Bader charges", "method": {"name": "r²SCAN+U+rVV10 (U = 1 eV on V), with Bader's analysis of the density", "program": "our DFT code", "known_error": "In our tests on over 100 crystals, our DFT code's and VASP's mean charges of an element differed by 0.01 e in the median, and by about 0.3 e at most, in perchlorates, where our DFT code's match a calculation with all the electrons."}, "notes": ["A Bader charge is not an oxidation state: in a salt it's usually smaller, and in an alloy it also counts how the atoms share the space.", "Our own script averages the atoms' charges, and gives any maximum of the density on a bond between two like atoms of a non-metal or metalloid to those atoms.", "The remaining notes are on the crystal's structure and ground state.", "In our tests on five chlorides and bromides, the gap in r²SCAN with a U was up to 1.5 eV too narrow.", "r²SCAN+U+rVV10 can choose the wrong magnetic order, or give one to a crystal that really has none."], "caution": "The crystal's structure or ground state is in some doubt; see the notes after the results.", "values": {"mean_charges_e": {"Na": 0.88, "V": 1.78, "Cl": -0.66}, "mean_basin_volumes_Å3": {"Na": 8.9, "V": 9.4, "Cl": 30.8}}, "structure": {"cell": {"a": 7.083, "b": 15.053, "c": 6.222, "beta": 120.71}, "sites": [["Na", "4e", 0, 0.1995, 0.25], ["V", "4e", 0, 0.9385, 0.25], ["Cl", "8f", 0.2182, 0.0531, 0.2075], ["Cl", "8f", 0.2359, 0.1685, 0.7491]], "relaxed_in": "r²SCAN+U+rVV10 (U = 1 eV on V)", "starting_structure": "a calculated one from the Alexandria database"}, "ground_state": {"method": "r²SCAN+U+rVV10", "program": "our DFT code", "energy_above_hull_meV_per_atom": 32, "magnetic_order": "ferromagnetic", "kind_of_order_is_decided_in_this_method": false}, "notes_on_the_results": {"notes": ["The remaining notes are on the crystal's structure and ground state.", "The magnetic order is undecided, since the lowest states are too close to rank with confidence.", "The gap depends on the order: in r²SCAN+U+rVV10 and on the same k-points, another state, with opposed spins and no net moment, has a gap that is 0.14 eV wider."]}, "run_times": {"this_property": ["Our DFT code, r²SCAN+U+rVV10 single point with Bader charges (12 atoms, 192 k-points, spin-polarised): 71 s on 16 vCPUs (Intel Xeon)."]}}